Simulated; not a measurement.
{"formula": "Mg2GeSe4", "space_group": "Pnma", "property": "the band gap in LAK, TASK, mTASK or HLE17, semilocal stand-ins for a hybrid", "method": {"name": "a meta-GGA made for gaps, starting from the crystal as relaxed in r²SCAN", "program": "VASP 6.6.1", "settings": {"functional": "HLE17"}, "run_in": "HLE17", "in_general": "Each meta-GGA is self-consistent on the ground state's structure and magnetic order, without spin–orbit coupling. Against measured gaps, our mean signed errors for s–p semiconductors and for insulators over 4.5 eV were: TASK +0.1 and −0.5 eV, mTASK +0.4 and +0.5, LAK −0.2 and −2.4, HLE17 −0.3 and −1.7, and r²SCAN −0.6 and −2.5. All were low for oxides with empty d shells, and TASK averaged −0.7 in oxides and fluorides. VASP gives the levels, and our own scripts find the band edges. Any check in GPAW calls Libxc through a wrapper of our own for LAK and HLE17, and makes some of its PAW files afresh.", "caveats": ["HLE17's authors scaled its exchange and correlation empirically, partly to match semiconductors' measured band gaps, and this crystal may have been among those used."]}, "structure": {"cell": {"a": 13.503, "b": 7.856, "c": 6.341}, "sites": [["Mg", "4a", 0, 0, 0], ["Mg", "4c", 0.2312, 0.25, 0.4968], ["Ge", "4c", 0.4116, 0.25, 0.9108], ["Se", "4c", 0.0709, 0.25, 0.748], ["Se", "4c", 0.4073, 0.25, 0.2787], ["Se", "8d", 0.168, 0.5157, 0.2458]], "relaxed_in": "r²SCAN", "starting_structure": "a calculated one from the Materials Project"}, "values": {"band_gap_in_HLE17_in_eV": 1.97, "excess_of_the_least_direct_gap_over_the_band_gap_in_HLE17_in_eV": 0.14}, "notes_on_the_results": {"notes": ["Band gap in HLE17, by VASP, on the structure that r²SCAN gave: 1.97 eV, indirect, from Γ to a point near k = (0, 0, 0.34). The least direct gap is 2.11 eV, at Γ. Here k is in the reciprocal axes of the conventional cell.", "Band gap in r²SCAN itself, by our DFT code in the ground state: 1.87 eV, indirect, from Γ to a point near k = (0, 0, 0.33)."]}, "run_times": {"this_calculation": ["VASP, HLE17 ground state and band-edge search (28 atoms, 18 k-points): 16 min on 16 vCPUs (Intel Xeon)."]}}